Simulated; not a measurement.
{"case": "Te in place of Si at the interface of TiSi(111) on Si(001)", "method": "The results below are calculated by density functional theory, and not measured. Each follows the name of its functional. The learned potential PET-MAD relaxed 294 starting structures. From its lowest, undistorted sites, forms found in other regions and displacements of the best, r²SCAN in our DFT code (PAW, 500 eV, Gaussian smearing of 0.1 eV) relaxed 30 to 0.02 eV/Å on a shifted 3×2 k-mesh, and gave the listed sites' values on 6×4. The slab has a dipole correction. Its two ends are held, at the distance that PET-MAD's relaxation or else the clean cell gave, unless r²SCAN's stress across it was over 0.3 GPa and so reset that. HSE06, also in our DFT code, ran on the whole cell at r²SCAN's structures. Its value is its difference from r²SCAN on 3×2, added to r²SCAN's. Taking that on 2×1 instead moves the energies and shifts that are given by up to 0.05 eV. For 4 of HSE06's sites our DFT code warned that a state with a gap or unpaired electrons might lie lower, which wasn't pursued. Band edges are the bulk crystal's in the same functional, placed in the cell by the potential at its atoms. For the lower density, only each region's lowest site, and any undistorted rival of a distorted one, were relaxed again by r²SCAN in a wider cell, with spin where they had it and values on 2×3. The meshes leave a change of under about 0.03 eV between the densities unresolved. A site has spin only where a moment is given. Nothing has spin–orbit coupling.", "check_against_measurements": "This method failed its check against measurements: r²SCAN missed 14 segregation and partition energies at silicides and germanides by 0.46 eV (root mean square), against 0.28 eV for guessing zero, though nearly all of those rest on one study each and about half weren't at equilibrium. Its shifts at the lowest site missed 22 measured changes in the effective barrier, mostly at unknown densities of dopant, by 0.26 eV, against 0.29 eV for guessing no change, and had the right sign for only 11 of the 15 that were 0.1 eV or more. No measurement tested the segregation energy from the semiconductor's interior, which site is lowest, the barriers themselves, or any value in HSE06 or at the lower density.", "numerical_checks": "In 24 cases at contacts, r²SCAN single points in VASP came within 0.08 eV of our DFT code's for one segregation energy each and any shift, and a finer k-mesh moved those by up to 0.04 eV. A longer search found no lower site for that energy but for a form of Se in Si that only a dense sheet can take. A slab thinner by a fifth moved four dopants' energies at one contact by up to 0.07 eV from the semiconductor's interior and 0.13 eV from the metal's.", "limits": "This is one ordered interface at 0 K, with one dopant atom in each cell. It has no steps, dislocations, vacancies, clusters or second phases, which can dominate a real sample, and nothing tests whether so much of the dopant would dissolve.", "interface": "Calculated figures here are r²SCAN's, unless another method is named. TiSi (FeB type, space group Pnma, with a = 6.51, b = 3.63 and c = 4.99 Å before straining) is laid with its (111) face on Si(001), and its [1 0 −1] direction along the semiconductor's [1 0 0]. The semiconductor has r²SCAN's own lattice, and the contact is strained to fit it, by −0.3% along that direction and +1.3% across it, with a shear strain of 2.8%. This orientation was picked because it fits a small cell, and needn't be the one in which a real film grows. The Si ends in a plane of 6 Si, with 1 bond between those atoms. The next plane has 3 Si, and the one over it 4 Ti and 2 Si. The bonds from the semiconductor to the contact, up to 1.2 times the sum of the covalent radii, are 14 Si–Ti of 2.57 to 3.15 Å and 7 Si–Si of 2.34 to 2.54 Å. The slab has 29 Å of the semiconductor under 16 Å of the contact. The contact's far face is held on the strained crystal's sites, and is bare. Hydrogen closes every bond of the semiconductor's far face. The learned potential PET-MAD searched over where each crystal ends and how the two lie, with single atoms of Ti and Si added or removed, and r²SCAN relaxed 10 of its lowest structures. The lowest of those was taken. Short anneals with that potential then found no lower arrangement of the same atoms. The search may have missed a lower structure, and kept only abrupt ones, so any mixing or further reaction of the two crystals is left out. The structure wasn't compared with a measured one.", "definitions": "The segregation energy is that of the cell with Te on the lowest site found at the interface, less that with it on the lowest found in one side's interior, both in place of Si. It is negative where the dopant prefers the interface, which reaches from about 3.9 Å under the boundary to 3.5 Å over it. The boundary is the height at which Si, below, meets TiSi. The energies in sites count from that lowest site at the interface. Every cell is neutral and has one dopant, so in an interior too the dopants form a sheet. Its carriers can pass to the other side, 1 to 2 nm away, so that reference isn't a bulk crystal's at a set Fermi level. The shift is the doped cell's barrier for electrons less the clean cell's, from the electrostatic potential at the deep atoms of each side, so that it includes any band bending in the first 1 to 2 nm. The barrier for holes changes by as much the other way. A barrier lies between the Fermi level and a band edge of bulk Si, and is negative where the Fermi level is in that band. Te was also tried in place of Ti or as an interstitial, with DFT only where the potential put that near the lowest. Sites that replace different atoms are compared at the chemical potentials that the crystals Si and TiSi set.", "warnings": ["Some of these results are doubtful; see the notes after them."], "dopant_density_in_1e14_per_cm2": 1.12, "segregation_energy_eV": {"from the interior of Si": {"r2SCAN": -1.86, "HSE06": -1.77}, "from the interior of TiSi": {"r2SCAN": null, "HSE06": null}}, "electron_barrier_shift_eV": {"r2SCAN": null, "HSE06": null}, "lowest_site_at_the_interface": {"relaxed_in": "r2SCAN", "place": "the first atomic layer of Si", "sort": "in place of Si", "height_over_the_boundary_A": -0.7, "neighbours": "1 Si at 2.55 Å and 2 Ti at 2.84 to 2.95 Å", "replaces_atom": 132, "moved_off_that_site_A": 0.5, "an_atom_beside_it_bonds_to_one_beside_its_copy_in_the_next_cell": true, "largest_move_of_another_atom_A": 1.0}, "partition_energy_eV": {"inside TiSi less inside Si": {"r2SCAN": 0.37, "HSE06": 0.42}}, "barriers_eV": {"r2SCAN": {"clean": {"for electrons": 0.38, "for holes": 0.4}}, "HSE06": {"clean": {"for electrons": 0.52, "for holes": 0.63}}}, "at_a_lower_density_in_r2SCAN": {"dopant_density_in_1e14_per_cm2": 0.56, "segregation_energy_eV": {"from the interior of Si": -1.7, "from the interior of TiSi": -1.84}, "electron_barrier_shift_eV": -0.11, "neighbours_at_the_interface": "4 Si at 2.55 to 3.29 Å and 1 Ti at 3.51 Å"}, "sites": [{"relaxed_in": "r2SCAN", "place": "the interior of Si", "sort": "in place of Si", "height_over_the_boundary_A": -14.1, "neighbours": "2 Si at 2.54 Å", "replaces_atom": 64, "an_atom_beside_it_bonds_to_one_beside_its_copy_in_the_next_cell": true, "largest_move_of_another_atom_A": 0.8, "counts_as_the_interface": false, "energy_eV": {"r2SCAN": 1.86, "HSE06": 1.77}}, {"relaxed_in": "r2SCAN", "place": "the seventh atomic layer of Si", "sort": "in place of Si", "height_over_the_boundary_A": -8.7, "neighbours": "4 Si at 2.63 to 2.79 Å", "replaces_atom": 76, "counts_as_the_interface": false, "energy_eV": {"r2SCAN": 1.85}, "raises_the_upper_ends_levels_against_the_lowers_by_eV": {"r2SCAN": 0.38}}, {"relaxed_in": "r2SCAN", "place": "the third atomic layer of Si", "sort": "in place of Si", "height_over_the_boundary_A": -3.1, "neighbours": "3 Si at 2.59 to 2.63 Å", "replaces_atom": 118, "largest_move_of_another_atom_A": 1.3, "counts_as_the_interface": true, "energy_eV": {"r2SCAN": 0.66, "HSE06": 0.52}, "electron_barrier_shift_eV": {"r2SCAN": -0.34, "HSE06": -0.42}}, {"relaxed_in": "r2SCAN", "place": "the second atomic layer of Si", "sort": "in place of Si", "height_over_the_boundary_A": -1.9, "neighbours": "4 Si at 2.56 to 3.29 Å and 1 Ti at 3.60 Å", "replaces_atom": 113, "counts_as_the_interface": true, "energy_eV": {"r2SCAN": 0.34}, "electron_barrier_shift_eV": {"r2SCAN": -0.18}}, {"relaxed_in": "r2SCAN", "place": "the first atomic layer of Si", "sort": "in place of Si", "height_over_the_boundary_A": -0.8, "neighbours": "3 Si at 2.58 to 3.02 Å and 2 Ti at 2.75 to 3.15 Å", "replaces_atom": 132, "counts_as_the_interface": true, "energy_eV": {"r2SCAN": 0.38}, "electron_barrier_shift_eV": {"r2SCAN": -0.11}}, {"relaxed_in": "r2SCAN", "place": "the first atomic layer of Si", "sort": "in place of Si", "height_over_the_boundary_A": -0.7, "neighbours": "1 Si at 2.55 Å and 2 Ti at 2.84 to 2.95 Å", "replaces_atom": 132, "moved_off_that_site_A": 0.5, "an_atom_beside_it_bonds_to_one_beside_its_copy_in_the_next_cell": true, "largest_move_of_another_atom_A": 1.0, "counts_as_the_interface": true, "energy_eV": {"r2SCAN": 0.0, "HSE06": 0.0}, "electron_barrier_shift_eV": {"r2SCAN": null, "HSE06": null}}, {"relaxed_in": "r2SCAN", "place": "the first atomic layer of Si", "sort": "in place of Si", "height_over_the_boundary_A": -0.1, "neighbours": "1 Si at 2.59 Å and 3 Ti at 2.77 to 2.96 Å", "replaces_atom": 120, "an_atom_beside_it_bonds_to_one_beside_its_copy_in_the_next_cell": true, "largest_move_of_another_atom_A": 1.0, "counts_as_the_interface": true, "energy_eV": {"r2SCAN": 0.2}, "electron_barrier_shift_eV": {"r2SCAN": null}}, {"relaxed_in": "r2SCAN", "place": "the interior of TiSi", "sort": "in place of Si", "height_over_the_boundary_A": 8.3, "neighbours": "7 Ti at 2.62 to 2.92 Å and 2 Si at 2.66 to 2.67 Å", "replaces_atom": 181, "counts_as_the_interface": false, "energy_eV": {"r2SCAN": 2.23, "HSE06": 2.2}}, {"relaxed_in": "r2SCAN", "place": "the interior of TiSi", "sort": "in place of Si", "height_over_the_boundary_A": 10.1, "neighbours": "7 Ti at 2.59 to 2.83 Å and 2 Si at 2.61 to 2.67 Å", "replaces_atom": 192, "counts_as_the_interface": false, "energy_eV": {"r2SCAN": 2.25}}], "change_in_an_electrons_potential_energy": {"about": "In r²SCAN, with the dopant on that lowest site: the median over the other atoms in slices of 4 Å, against the deep atoms of Si.", "height_over_the_boundary_A": [-29, -26, -22, -18, -14, -10, -6, -2, 2, 6, 10, 14, 16], "eV": [0.0, 0.0, 0.0, 0.0, 0.0, -0.01, -0.02, -0.06, 0.0, 0.0, 0.0, 0.0, 0.0]}, "why_null": ["For r²SCAN's segregation energy from TiSi, HSE06's segregation energy from TiSi, r²SCAN's shift, HSE06's shift and a shift in sites: a site's form may exist only in a dense sheet, and no wider cell bore it out."], "structures": {"about": "Cartesian positions in Å, both relaxed in r²SCAN. The doped one has the lowest site at the interface, and began from PET-MAD's relaxed structure. Atoms count from 1.", "cell": [[-7.6993, 0.0, 0.0], [-3.8496, -11.5489, 0.0], [0.0, 0.0, 59.9851]], "boundary_z": 36.85, "held_atoms": [1, 2, 9, 10, 17, 18, 25, 26, 33, 34, 41, 42, 49, 50, 51, 52, 53, 54, 55, 56, 57, 58, 59, 60, 201, 202, 203, 204, 205, 206, 208, 209, 235, 236, 237, 238, 239, 240, 242, 243], "clean": ["Si -3.858 -9.931 7.873", "Si -5.783 -1.884 9.159", "Si -9.633 -11.512 10.518", "Si -3.859 -3.852 11.878", "Si -3.859 -1.927 13.238", "Si -1.934 -5.774 14.599", "Si -1.934 -3.849 15.960", "Si -7.708 -7.699 17.322", "Si -3.858 -6.081 7.873", "Si -9.633 -9.583 9.159", "Si -9.633 -7.663 10.518", "Si -3.859 -0.001 11.878", "Si -7.708 -9.625 13.238", "Si -1.934 -1.924 14.599", "Si -5.784 -11.548 15.958", "Si -7.708 -3.849 17.321", "Si -7.708 -9.932 7.874", "Si -1.934 -1.884 9.160", "Si -5.783 -11.512 10.518", "Si -7.708 -3.851 11.878", "Si -7.708 -1.927 13.238", "Si -5.784 -5.774 14.599", "Si -5.784 -3.849 15.959", "Si -3.859 -7.699 17.322", "Si -7.708 -6.081 7.873", "Si -5.783 -9.584 9.159", "Si -5.783 -7.663 10.518", "Si -0.009 -0.001 11.878", "Si -3.859 -9.625 13.238", "Si -5.783 -1.924 14.598", "Si -9.633 -11.548 15.958", "Si -3.859 -3.849 17.321", "Si -7.708 -2.232 7.874", "Si -5.783 -5.734 9.159", "Si -5.783 -3.814 10.518", "Si -3.859 -7.701 11.877", "Si -3.859 -5.776 13.238", "Si -9.633 -9.622 14.599", "Si -9.633 -7.698 15.961", "Si -7.709 -11.548 17.319", "Si -3.858 -2.232 7.874", "Si -1.933 -5.734 9.159", "Si -1.934 -3.813 10.518", "Si -7.708 -7.701 11.877", "Si -7.708 -5.776 13.238", "Si -5.784 -9.622 14.599", "Si -5.784 -7.698 15.960", "Si -3.859 -11.548 17.318", "H -3.858 -11.405 7.670", "H -3.859 -9.365 6.500", "H -3.858 -5.515 6.500", "H -3.858 -7.554 7.671", "H -7.708 -9.365 6.501", "H -7.708 -11.405 7.671", "H -7.708 -7.554 7.670", "H -7.708 -5.514 6.500", "H -7.708 -3.705 7.672", "H -7.708 -1.666 6.501", "H -3.858 -1.666 6.501", "H -3.858 -3.705 7.672", "Si -7.708 -5.774 18.683", "Si -5.784 -9.627 20.043", "Si -5.783 -7.702 21.402", "Si -0.009 -0.003 22.768", "Si -3.858 -9.627 24.128", "Si -5.785 -1.927 25.503", "Si -5.781 -0.001 26.867", "Si -3.852 -3.879 28.206", "Si -7.708 -1.923 18.679", "Si -5.783 -5.774 20.045", "Si -5.784 -3.845 21.402", "Si -3.859 -7.702 22.764", "Si -3.860 -5.769 24.112", "Si -9.632 -9.630 25.491", "Si -9.638 -7.693 26.830", "Si -7.702 -11.546 28.231", "Si -3.859 -5.773 18.683", "Si -9.634 -9.626 20.043", "Si -9.633 -7.701 21.402", "Si -3.860 -0.003 22.767", "Si -7.709 -9.627 24.127", "Si -1.935 -1.923 25.498", "Si -5.781 -11.544 26.862", "Si -7.721 -3.861 28.213", "Si -3.859 -1.923 18.679", "Si -1.934 -5.773 20.044", "Si -1.934 -3.844 21.401", "Si -7.708 -7.703 22.762", "Si -7.708 -5.773 24.112", "Si -5.784 -9.626 25.488", "Si -5.784 -7.685 26.825", "Si -3.857 -11.543 28.232", "Si -7.709 -9.625 18.682", "Si -1.934 -1.922 20.039", "Si -1.934 -0.002 21.406", "Si -7.709 -3.843 22.763", "Si -7.708 -1.925 24.136", "Si -5.784 -5.766 25.470", "Si -5.787 -3.861 26.856", "Si -3.865 -7.692 28.187", "Si -3.859 -9.625 18.681", "Si -5.784 -1.923 20.040", "Si -5.785 -0.001 21.405", "Si -3.859 -3.842 22.761", "Si -3.861 -1.923 24.135", "Si -1.934 -5.775 25.467", "Si -1.935 -3.863 26.839", "Si -7.708 -7.675 28.177", "Si -3.834 -1.960 29.558", "Si -1.946 -5.809 30.969", "Si -1.917 -3.900 32.336", "Si -7.688 -7.703 33.789", "Si -7.536 -5.810 35.227", "Si -4.627 -9.305 37.504", "Si -7.704 -9.576 29.544", "Si -1.930 -1.958 30.955", "Si -5.820 -11.521 32.233", "Si -7.665 -3.937 33.686", "Si -7.725 -1.875 34.763", "Si -5.546 -5.709 36.749", "Si -7.713 -1.939 29.573", "Si -5.799 -5.791 30.933", "Si -5.770 -3.879 32.291", "Si -3.909 -7.658 33.743", "Si -3.757 -5.735 35.166", "Si -9.731 -9.607 36.410", "Si -3.865 -9.591 29.568", "Si -5.763 -1.968 30.894", "Si -9.607 -11.525 32.125", "Si -3.862 -3.886 33.678", "Si -3.902 -1.893 34.922", "Si -1.785 -5.181 36.422", "Si -3.862 -5.800 29.585", "Si -9.621 -9.547 30.902", "Si -9.637 -7.700 32.403", "Si -7.779 -11.535 33.571", "Si -7.758 -9.695 35.081", "Si -1.911 -1.661 36.153", "Si -7.728 -5.784 29.582", "Si -5.798 -9.578 30.922", "Si -5.808 -7.680 32.344", "Si -11.512 -11.526 33.430", "Si -3.900 -9.708 34.920", "Si -5.879 -1.820 36.225", "Si -10.914 -11.506 37.156", "Ti -4.500 -7.218 38.788", "Ti -10.299 -9.972 39.094", "Ti -1.637 -0.213 38.438", "Ti -7.243 -9.142 38.001", "Si -5.168 -9.632 39.776", "Si -9.566 -7.716 37.968", "Si -8.085 -11.374 38.860", "Ti -6.217 -5.627 41.394", "Ti -4.461 -8.285 41.789", "Ti -7.342 -10.124 41.067", "Ti -9.154 -7.418 40.612", "Si -3.677 -6.067 40.881", "Si -6.653 -7.752 40.055", "Si -9.891 -9.631 41.631", "Ti -6.252 -1.584 38.875", "Ti -4.589 -4.208 39.148", "Ti -7.573 -6.041 38.372", "Ti -1.547 -3.304 38.162", "Si -7.106 -3.908 39.760", "Si -3.768 -2.017 38.203", "Si -6.699 -3.687 37.422", "Si -2.442 -5.573 38.844", "Ti -4.274 -11.388 41.417", "Ti -6.360 -2.520 41.804", "Ti -1.608 -4.359 41.050", "Ti -3.332 -1.653 40.736", "Si -5.553 -0.270 40.892", "Si -0.796 -1.966 40.119", "Si -4.127 -3.877 41.646", "Si -5.817 -10.706 36.060", "Si -7.009 -7.982 42.409", "Ti -8.041 -3.951 44.092", "Ti -6.277 -6.632 44.466", "Ti -9.178 -8.443 43.778", "Ti -3.259 -5.760 43.397", "Si -8.807 -6.306 45.092", "Si -5.502 -4.405 43.543", "Si -8.435 -6.089 42.733", "Si -4.030 -7.981 44.320", "Ti -2.165 -2.271 46.767", "Ti -8.088 -4.965 47.145", "Ti -3.293 -6.780 46.456", "Ti -5.072 -4.099 46.066", "Si -2.927 -4.641 47.770", "Si -7.316 -2.735 46.230", "Si -2.535 -4.412 45.436", "Si -5.842 -6.319 47.005", "Ti -3.985 -0.604 49.421", "Ti -2.210 -3.310 49.804", "Ti -5.107 -5.107 49.157", "Ti -6.876 -2.434 48.763", "Si -4.719 -2.963 50.497", "Si -1.430 -1.076 48.913", "Si -4.356 -2.752 48.125", "Si -7.660 -4.658 49.681", "Ti -9.635 -10.484 52.133", "Ti -4.007 -1.614 52.528", "Ti -6.910 -3.435 51.829", "Ti -0.989 -0.756 51.433", "Si -6.541 -1.296 53.156", "Si -7.087 -10.945 51.591", "Si -6.147 -1.068 50.814", "Si -1.759 -2.974 52.371", "Si -4.125 -10.956 53.485", "Si -1.207 -2.220 42.437", "Ti -6.129 -9.712 44.083", "Ti -0.489 -0.851 44.480", "Ti -3.399 -2.672 43.774", "Ti -9.024 -11.529 43.401", "Si -3.029 -0.530 45.101", "Si -3.569 -10.170 43.543", "Si -2.627 -0.305 42.766", "Si -5.946 -2.209 44.328", "Ti -7.948 -8.043 46.763", "Ti -6.158 -10.738 47.150", "Ti -5.216 -1.004 46.460", "Ti -10.848 -9.870 46.065", "Si -8.703 -10.412 47.772", "Si -5.394 -8.511 46.228", "Si -8.310 -10.184 45.439", "Si -7.762 -0.543 47.011", "Ti -9.760 -6.379 49.422", "Ti -7.983 -9.082 49.804", "Ti -10.882 -10.882 49.160", "Ti -4.953 -8.207 48.763", "Si -10.494 -8.737 50.497", "Si -7.205 -6.851 48.911", "Si -10.134 -8.525 48.124", "Si -5.734 -10.431 49.683", "Ti -3.860 -4.710 52.133", "Ti -9.781 -7.388 52.528", "Ti -4.986 -9.209 51.829", "Ti -6.764 -6.531 51.433", "Si -4.616 -7.071 53.156", "Si -9.012 -5.170 51.591", "Si -4.222 -6.841 50.812", "Si -7.533 -8.748 52.371", "Si -6.050 -5.181 53.485"], "doped": ["Si -3.858 -9.931 7.572", "Si -5.783 -1.884 8.859", "Si -9.650 -11.511 10.219", "Si -3.880 -3.844 11.580", "Si -3.894 -1.918 12.940", "Si -1.974 -5.762 14.303", "Si -1.988 -3.835 15.664", "Si -7.766 -7.682 17.028", "Si -3.858 -6.081 7.573", "Si -9.633 -9.583 8.858", "Si -9.650 -7.661 10.218", "Si -3.880 0.006 11.579", "Si -7.744 -9.617 12.941", "Si -1.974 -1.911 14.302", "Si -5.837 -11.534 15.664", "Si -7.766 -3.831 17.025", "Si -7.708 -9.932 7.573", "Si -1.934 -1.884 8.859", "Si -5.801 -11.511 10.218", "Si -7.730 -3.844 11.580", "Si -7.744 -1.918 12.940", "Si -5.823 -5.762 14.303", "Si -5.837 -3.834 15.663", "Si -3.917 -7.682 17.028", "Si -7.708 -6.081 7.572", "Si -5.783 -9.583 8.858", "Si -5.801 -7.662 10.218", "Si -0.031 0.006 11.579", "Si -3.894 -9.617 12.941", "Si -5.823 -1.911 14.302", "Si -9.687 -11.534 15.664", "Si -3.917 -3.831 17.026", "Si -7.708 -2.232 7.574", "Si -5.783 -5.734 8.858", "Si -5.801 -3.812 10.219", "Si -3.880 -7.694 11.579", "Si -3.894 -5.768 12.941", "Si -9.673 -9.611 14.303", "Si -9.687 -7.685 15.665", "Si -7.767 -11.531 17.026", "Si -3.858 -2.232 7.573", "Si -1.933 -5.733 8.858", "Si -1.951 -3.812 10.219", "Si -7.730 -7.694 11.579", "Si -7.744 -5.768 12.941", "Si -5.823 -9.611 14.303", "Si -5.837 -7.685 15.665", "Si -3.917 -11.531 17.026", "H -3.858 -11.404 7.370", "H -3.859 -9.365 6.199", "H -3.858 -5.515 6.200", "H -3.858 -7.554 7.370", "H -7.708 -9.365 6.200", "H -7.708 -11.405 7.370", "H -7.708 -7.554 7.369", "H -7.708 -5.514 6.199", "H -7.708 -3.705 7.371", "H -7.708 -1.666 6.200", "H -3.858 -1.666 6.200", "H -3.858 -3.705 7.371", "Si -7.780 -5.754 18.387", "Si -5.860 -9.603 19.752", "Si -5.874 -7.675 21.110", "Si -0.104 0.027 22.479", "Si -3.965 -9.588 23.829", "Si -5.899 -1.904 25.207", "Si -5.917 0.028 26.554", "Si -3.978 -3.830 27.930", "Si -7.781 -1.905 18.388", "Si -5.861 -5.750 19.751", "Si -5.875 -3.823 21.113", "Si -3.953 -7.665 22.470", "Si -3.968 -5.741 23.835", "Si -9.749 -9.592 25.197", "Si -9.759 -7.663 26.556", "Si -7.841 -11.480 27.902", "Si -3.932 -5.754 18.388", "Si -9.710 -9.602 19.752", "Si -9.723 -7.671 21.109", "Si -3.955 0.024 22.478", "Si -7.821 -9.595 23.832", "Si -2.050 -1.890 25.210", "Si -5.910 -11.491 26.550", "Si -7.852 -3.821 27.949", "Si -3.931 -1.905 18.388", "Si -2.010 -5.749 19.747", "Si -2.025 -3.824 21.111", "Si -7.804 -7.671 22.471", "Si -7.815 -5.745 23.833", "Si -5.896 -9.578 25.185", "Si -5.914 -7.658 26.554", "Si -3.996 -11.515 27.920", "Si -7.781 -9.606 18.390", "Si -2.011 -1.901 19.750", "Si -2.025 0.022 21.116", "Si -7.805 -3.820 22.475", "Si -7.820 -1.898 23.844", "Si -5.898 -5.735 25.199", "Si -5.914 -3.823 26.583", "Si -3.993 -7.667 27.911", "Si -3.931 -9.606 18.389", "Si -5.861 -1.901 19.750", "Si -5.875 0.023 21.114", "Si -3.953 -3.820 22.474", "Si -3.969 -1.900 23.843", "Si -2.045 -5.743 25.192", "Si -2.057 -3.825 26.562", "Si -7.840 -7.645 27.921", "Si -3.963 -1.864 29.230", "Si -2.110 -5.777 30.700", "Si -2.175 -3.846 32.032", "Si -7.846 -7.735 33.404", "Si -7.276 -5.677 34.358", "Si -4.625 -9.337 37.479", "Si -7.876 -9.557 29.282", "Si -2.111 -1.891 30.684", "Si -5.939 -11.491 32.031", "Si -7.841 -3.753 33.176", "Si -7.860 -1.881 34.594", "Si -5.182 -5.674 37.064", "Si -7.876 -1.883 29.296", "Si -5.930 -5.746 30.664", "Si -5.890 -3.725 31.900", "Si -4.183 -7.656 33.517", "Si -4.889 -5.693 34.723", "Si -9.814 -9.553 36.271", "Si -3.997 -9.587 29.273", "Si -5.887 -1.833 30.548", "Si -9.741 -11.481 31.931", "Si -4.103 -3.813 33.450", "Si -4.026 -1.852 34.772", "Te -1.422 -5.360 36.090", "Si -4.006 -5.765 29.297", "Si -9.799 -9.517 30.671", "Si -9.871 -7.652 32.164", "Si -7.896 -11.493 33.387", "Si -7.860 -9.634 34.896", "Si -2.028 -1.543 36.030", "Si -7.870 -5.746 29.324", "Si -5.936 -9.615 30.605", "Si -5.967 -7.730 31.981", "Si -11.634 -11.495 33.282", "Si -4.016 -9.659 34.785", "Si -6.014 -1.885 36.061", "Si -10.871 -11.507 37.078", "Ti -4.358 -7.292 38.845", "Ti -10.262 -10.004 39.057", "Ti -1.589 -0.237 38.369", "Ti -7.202 -9.116 38.027", "Si -5.112 -9.689 39.765", "Si -9.490 -7.776 38.020", "Si -8.026 -11.388 38.813", "Ti -6.140 -5.645 41.394", "Ti -4.382 -8.316 41.775", "Ti -7.282 -10.151 41.064", "Ti -9.049 -7.460 40.676", "Si -3.574 -6.083 40.901", "Si -6.556 -7.780 40.077", "Si -9.829 -9.672 41.614", "Ti -6.176 -1.600 38.801", "Ti -4.443 -4.204 39.157", "Ti -7.470 -6.068 38.424", "Ti -1.440 -3.331 38.075", "Si -7.020 -3.916 39.734", "Si -3.679 -2.039 38.144", "Si -6.467 -3.781 37.418", "Si -2.311 -5.602 38.932", "Ti -4.203 -11.422 41.397", "Ti -6.295 -2.534 41.783", "Ti -1.508 -4.360 41.093", "Ti -3.254 -1.661 40.700", "Si -5.488 -0.302 40.849", "Si -0.725 -1.995 40.064", "Si -4.047 -3.886 41.652", "Si -5.914 -10.611 35.974", "Si -6.933 -8.007 42.416", "Ti -7.987 -3.965 44.080", "Ti -6.215 -6.646 44.468", "Ti -9.120 -8.463 43.763", "Ti -3.192 -5.773 43.408", "Si -8.754 -6.325 45.096", "Si -5.437 -4.418 43.538", "Si -8.356 -6.110 42.749", "Si -3.971 -8.003 44.313", "Ti -2.128 -2.284 46.765", "Ti -8.048 -4.974 47.146", "Ti -3.251 -6.790 46.452", "Ti -5.027 -4.112 46.060", "Si -2.897 -4.650 47.771", "Si -7.271 -2.748 46.223", "Si -2.479 -4.426 45.441", "Si -5.804 -6.331 47.005", "Ti -3.967 -0.613 49.422", "Ti -2.193 -3.312 49.804", "Ti -5.088 -5.111 49.155", "Ti -6.853 -2.443 48.759", "Si -4.710 -2.966 50.494", "Si -1.406 -1.081 48.909", "Si -4.328 -2.760 48.122", "Si -7.645 -4.665 49.681", "Ti -9.635 -10.484 52.133", "Ti -4.007 -1.614 52.528", "Ti -6.910 -3.435 51.829", "Ti -0.989 -0.756 51.433", "Si -6.541 -1.296 53.156", "Si -7.087 -10.945 51.591", "Si -6.139 -1.071 50.812", "Si -1.759 -2.974 52.371", "Si -4.125 -10.956 53.485", "Si -1.136 -2.225 42.416", "Ti -6.067 -9.737 44.083", "Ti -0.435 -0.868 44.471", "Ti -3.330 -2.685 43.777", "Ti -8.963 -11.554 43.379", "Si -2.978 -0.544 45.095", "Si -3.507 -10.194 43.530", "Si -2.563 -0.327 42.752", "Si -5.892 -2.226 44.315", "Ti -7.904 -8.062 46.763", "Ti -6.123 -10.748 47.144", "Ti -5.173 -1.016 46.450", "Ti -10.805 -9.886 46.057", "Si -8.673 -10.424 47.767", "Si -5.347 -8.522 46.224", "Si -8.263 -10.202 45.430", "Si -7.726 -0.556 47.005", "Ti -9.740 -6.390 49.422", "Ti -7.969 -9.088 49.802", "Ti -10.862 -10.886 49.155", "Ti -4.928 -8.216 48.762", "Si -10.485 -8.741 50.493", "Si -7.181 -6.858 48.909", "Si -10.104 -8.536 48.121", "Si -5.720 -10.438 49.682", "Ti -3.860 -4.710 52.133", "Ti -9.781 -7.388 52.528", "Ti -4.986 -9.209 51.829", "Ti -6.764 -6.531 51.433", "Si -4.616 -7.071 53.156", "Si -9.012 -5.170 51.591", "Si -4.214 -6.845 50.812", "Si -7.533 -8.748 52.371", "Si -6.050 -5.181 53.485"]}, "notes_on_the_results": {"warnings": ["On some of the other sites r²SCAN's Fermi level reaches a band edge, which limits their shifts.", "At the interface, the lowest site is a distorted one only at the higher density, and the lower density's values take an undistorted one.", "On one or more of the main sites, an atom beside Te bonds to one beside its copy in the next cell. A lone dopant may not be able to take that form, so any values at the lower density are the better guide.", "In r²SCAN the segregation energy from Si changes by +0.16 eV at the lower density, so the main value isn't a lone dopant's."]}, "run_times": ["r²SCAN relaxation in our DFT code, 40 runs (243 to 244 atoms): 253 to 1,327 s each on 16 vCPUs (AMD EPYC).", "search of the dopant's sites with the learned potential PET-MAD (243 atoms): 1,084 s on 16 vCPUs (Intel Xeon).", "r²SCAN single point in our DFT code, 14 runs (2 to 243 atoms): 3 to 565 s each on 16 vCPUs (AMD EPYC).", "r²SCAN single point in our DFT code, 15 runs (243 to 486 atoms): 267 to 782 s each on 32 vCPUs (AMD EPYC).", "HSE06 single point in our DFT code, 5 runs (243 atoms): 233 to 594 s each on 60 vCPUs (AMD EPYC, Intel Xeon).", "HSE06 single point in our DFT code, 5 runs (243 atoms): 135 to 230 s each on 32 vCPUs (AMD EPYC).", "r²SCAN relaxation in our DFT code, 5 runs (486 atoms): 587 to 1,437 s each on 32 vCPUs (AMD EPYC).", "r²SCAN band edges of a bulk crystal in our DFT code, 2 runs (2 atoms): 5 s each on 16 vCPUs (AMD EPYC).", "HSE06 band edges of a bulk crystal in our DFT code (2 atoms): 7 s on 16 vCPUs (AMD EPYC)."]}